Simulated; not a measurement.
{"formula": "Mg3Hf2Ni2", "space_group": "Cmmm", "property": "Bader charges", "method": {"name": "r²SCAN, with Bader's analysis of the density", "program": "our DFT code", "known_error": "In our tests on over 100 crystals, our DFT code's and VASP's mean charges of an element differed by 0.01 e in the median, and by about 0.3 e at most, in perchlorates, where our DFT code's match a calculation with all the electrons."}, "notes": ["Sites are numbered by element in the order of the structure's list, and are given only where an element's atoms differ by 0.05 e or more.", "A Bader charge is not an oxidation state: in a salt it's usually smaller, and in an alloy it also counts how the atoms share the space.", "Our own script averages the atoms' charges, and gives any maximum of the density on a bond between two like atoms of a non-metal or metalloid to those atoms.", "Electrons between the atoms, as in an electride, count as an atom's unless the density has a maximum there.", "The values leave out spin–orbit coupling."], "structure": {"cell": {"a": 3.973, "b": 20.35, "c": 3.252}, "sites": [["Mg", "2a", 0, 0, 0], ["Mg", "4j", 0, 0.4161, 0.5], ["Hf", "4i", 0, 0.1837, 0], ["Ni", "4j", 0, 0.2881, 0.5]], "relaxed_in": "r²SCAN", "starting_structure": "a calculated one, made by putting other elements into a structure from the Materials Project or the Crystallography Open Database and relaxing it with the learned potential PET-OMat"}, "values": {"mean_charges_e": {"Mg": 0.4, "Hf": 1.24, "Ni": -1.84}, "charges_of_unlike_sites_e": {"Mg1": -0.91, "Mg2": 1.06}, "mean_basin_volumes_Å3": {"Mg": 18.1, "Hf": 17.6, "Ni": 21.1}}, "ground_state": {"method": "r²SCAN", "program": "our DFT code", "energy_above_hull_meV_per_atom": 29, "magnetic_order": "none"}, "run_times": {"this_property": ["Our DFT code, r²SCAN single point with Bader charges (7 atoms, 720 k-points): 36 s on 4 vCPUs (AMD EPYC)."]}}